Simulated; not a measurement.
{"formula": "MgTe", "space_group": "P6_3mc", "property": "point defect", "of": {"defect": "F on Te's site"}, "method": {"name": "DD-RSH-CAM supercell at one k-point, with the atoms held where r²SCAN+rVV10 left them after a search in PBEsol, and corrected for its size", "program": "VASP 6.6.1, with our DFT code for the band gap and the permittivities, and pydefect 0.10.1 for the correction", "known_error": "Seventeen donors' levels were 0.19 eV from measured ones on average, but the six deeper than 0.1 eV were 0.4 off and the worst 1.7."}, "notes": ["Charges from +1 to −1 were calculated, in a supercell of 48 atoms whose images lie 11.8 Å apart. There, at one mean-value k-point, away from Γ, VASP relaxed eight defect structures with PBEsol, and then, with r²SCAN+rVV10, the best at each charge that the defect held. A relaxation stops, often at its first step in the second functional, once it is predicted to gain under 4 meV more in the first or 8 meV in the second, and that gain is counted. One that runs out of steps may have up to 50 meV left. The size correction (after Kumagai and Oba) uses a static permittivity of 7.1 to 7.5 by axis.", "Only the nearest neighbours are listed, so longer bonds may be left out.", "The remaining notes are on the crystal's structure and ground state.", "The gap in r²SCAN+rVV10 is typically 20 to 30% too narrow, by our tests.", "With spin–orbit coupling a gap in r²SCAN+rVV10 is usually too narrow, so it needn't be nearer the real one than the gap without."], "values": {"host_band_gap_eV": 4.08, "stable_charges": [1, -1], "transition_levels": [{"charges": "+1/-1", "above_valence_band_eV": 2.96, "below_conduction_band_eV": 1.12}]}, "structure": {"cell": {"a": 4.559, "c": 7.426}, "sites": [["Mg", "2b", "1/3", "2/3", 0], ["Te", "2b", "1/3", "2/3", 0.3762]], "relaxed_in": "r²SCAN+rVV10", "starting_structure": "a measured one from the Crystallography Open Database"}, "ground_state": {"method": "r²SCAN+rVV10", "program": "our DFT code", "energy_above_hull_meV_per_atom": 0, "magnetic_order": "none"}, "notes_on_the_results": {"notes": ["VASP then ran DD-RSH-CAM on three of the defect's structures and on the perfect cell, with the atoms held. Those are the states that were stable in r²SCAN or might become so, and the hybrid hasn't tested any other charge. The valence-band top is the perfect cell's highest level, moved by r²SCAN's step from its k-point to the true top, and the gap of 4.1 eV is DD-RSH-CAM's by our DFT code. These values leave out spin–orbit coupling, which narrows the ground state's gap by 0.26 eV. DD-RSH-CAM's share of exact exchange falls from 100% at short range to 20% at long range, which is the inverse of the crystal's electronic permittivity, and is half way between at 0.4 Å.", "As the Fermi level rises through the gap, the defect's charge goes from +1 to −1. (+1/−1) lies 2.96 eV above the valence-band top and 1.12 eV below the conduction-band bottom. It takes more than one electron at once (negative U), and there the charge 0 lies 0.21 eV higher.", "Counting from the valence-band top, the study from r²SCAN+rVV10's energies, in HSE06's gap of 3.4 eV, has (+1/−1) at 2.47 eV. That puts (+1/−1) 0.90 eV below HSE06's conduction-band bottom.", "At a charge of +1, it has 2 Mg at 1.92 Å, where Te had 4 Mg at 2.79 Å, and lies 1.1 Å off the site, and one Mg atom has moved 1.4 Å away from the defect's site. At a charge of −1, it has 2 Mg at 1.89 to 1.93 Å, where Te had 4 Mg at 2.79 Å, and lies 1.4 Å off the site, and 3 Mg atoms have moved 0.7 to 0.8 Å towards the defect's site."]}, "run_times": {"this_property": ["Our DFT code, r²SCAN DFPT permittivity and Born charges with their ground state (4 atoms, 75 k-points, 600-point k-mesh for the field's response in a reduced basis): 2.5 min on 4 vCPUs (Intel Xeon).", "Our DFT code, RPA@r²SCAN dielectric matrix at one q-point with its ground state (4 atoms, 2×2×2 k-mesh, 1,200 empty bands, 150 eV screening cutoff): 8 s on 16 vCPUs (AMD EPYC).", "Our DFT code, DD-RSH-CAM single point (4 atoms, 48 k-points): 7 s on 16 vCPUs (AMD EPYC).", "Our DFT code, DD-RSH-CAM's screened stand-in single point with band energies (4 atoms, 48 k-points, bands at 3 k-points): 31 s on 16 vCPUs (Intel Xeon).", "Our DFT code, r²SCAN single point, 2 runs (4 atoms): 2 s (75 k-points) and 3 s (320 k-points) on 4 vCPUs (AMD EPYC).", "Our DFT code, r²SCAN single point with band energies, 3 runs (4 atoms): from 2 s (75 k-points, bands at 3 k-points) to 5 s (75 k-points, bands at 60 k-points) on 4 vCPUs (AMD EPYC), summing to 10 s.", "Our DFT code, HSE06 single point with band energies (4 atoms, 48 k-points, bands at 3 k-points): 14 s on 16 vCPUs (Intel Xeon).", "Our DFT code, r²SCAN DFPT Γ-point phonons, permittivity and Born charges with their ground state (4 atoms, 75 k-points, 600-point k-mesh for the field's response in a reduced basis): 68 s on 4 vCPUs (AMD EPYC).", "pydefect, finite-size charge corrections, 9 runs: 2 to 3 s each on 4 vCPUs, summing to 21 s.", "Its runs, timed or not, include those on the perfect crystal, and the semilocal search for the defect's structures."]}}